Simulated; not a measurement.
{"formula": "NiP2Se6", "space_group": "C2", "property": "Seebeck coefficient against doping and temperature", "of": {"carriers": "holes"}, "method": {"name": "Boltzmann equation at a constant relaxation time, on r²SCAN's bands with spin–orbit coupling and without rVV10", "program": "The DFT code and BoltzTraP2 26.3.1", "known_error": "In our tests on 18 doped crystals with gaps under 1 eV in r²SCAN, it missed 76 measured coefficients by 24 μV/K in the median, and nine in ten by under 100."}, "notes": ["BoltzTraP2 interpolated the bands from 394 k-points that symmetry leaves distinct, and misses further points near the edges by about 2 meV.", "Each mass is that of one parabolic band with as many holes and the same conductivity or Seebeck coefficient. Those are of the holes alone, and count the undoped crystal's own among them.", "The values without an axis are for grains of all orientations side by side. In so low a symmetry the axes are the conductivity's principal ones, which are found anew at each doping and temperature.", "While one sign of carrier conducts, the coefficient depends on how the relaxation time changes with energy, and not on its length. The second set of values has scattering in proportion to the density of states, which in doped crystals missed measurements by more, nearly always falling short, and sometimes had the wrong sign.", "Doping only moves the Fermi level in the static crystal's bands, which is crude at 10²¹ per cm³. Phonon drag and polarons are left out, and whether the crystal can be so doped or so heated isn't calculated."], "caution": "Some of these results are doubtful; see the notes after them.", "values": {"net_doping_per_cm3": [1e+18, 1e+19, 1e+20, 1e+21], "seebeck_coefficient_microvolt_per_K": {"300 K": [278, 269, 131, 78], "600 K": [7, 55, 214, 130], "900 K": [-30, -22, 51, 154]}, "seebeck_coefficient_with_scattering_by_density_of_states_microvolt_per_K": {"300 K": [320, 185, 32, -43], "600 K": [140, 148, 114, -10], "900 K": [58, 60, 77, 33]}, "seebeck_coefficient_by_axis_microvolt_per_K": {"best conducting": {"300 K": [336, 266, 120, 61], "600 K": [80, 118, 208, 111], "900 K": [22, 29, 91, 140]}, "second": {"300 K": [290, 273, 143, 89], "600 K": [59, 106, 238, 141], "900 K": [14, 22, 95, 166]}, "third": {"300 K": [-179, 263, 175, 119], "600 K": [-269, -234, 137, 172], "900 K": [-198, -194, -135, 169]}}, "conductivity_over_relaxation_time_1e18_per_ohm_m_s": {"300 K": [0.084, 0.48, 3.6, 17], "600 K": [1.2, 1.2, 2.4, 13], "900 K": [3.9, 3.9, 4.0, 11]}, "conductivity_over_relaxation_time_by_axis_1e18_per_ohm_m_s": {"best conducting": {"300 K": [0.14, 0.87, 6.5, 24], "600 K": [1.6, 1.7, 3.8, 19], "900 K": [4.8, 4.9, 5.3, 15]}, "second": {"300 K": [0.087, 0.5, 3.9, 22], "600 K": [1.2, 1.3, 2.8, 17], "900 K": [4.2, 4.2, 4.5, 14]}, "third": {"300 K": [0.021, 0.064, 0.51, 4.9], "600 K": [0.66, 0.6, 0.6, 4.0], "900 K": [2.6, 2.6, 2.2, 3.7]}}, "undoped_seebeck_coefficient_microvolt_per_K": {"300 K": 111, "600 K": 2, "900 K": -31}, "undoped_seebeck_coefficient_with_scattering_by_density_of_states_microvolt_per_K": {"300 K": 322, "600 K": 140, "900 K": 57}, "undoped_seebeck_coefficient_by_axis_microvolt_per_K": {"best conducting": {"300 K": 234, "600 K": 75, "900 K": 21}, "second": {"300 K": 134, "600 K": 54, "900 K": 14}, "third": {"300 K": -405, "600 K": -272, "900 K": -199}}, "undoped_conductivity_over_relaxation_time_1e18_per_ohm_m_s": {"300 K": 0.061, "600 K": 1.2, "900 K": 3.9}, "undoped_conductivity_over_relaxation_time_by_axis_1e18_per_ohm_m_s": {"best conducting": {"300 K": 0.096, "600 K": 1.6, "900 K": 4.8}, "second": {"300 K": 0.063, "600 K": 1.2, "900 K": 4.2}, "third": {"300 K": 0.025, "600 K": 0.66, "900 K": 2.6}}, "undoped_carriers_of_each_sign_per_cm3": {"300 K": 8.3e+17, "600 K": 2.7e+19, "900 K": 1.3e+20}, "fermi_level_below_the_valence_band_top_eV": {"300 K": [-0.06, -0.01, 0.07, 0.19], "600 K": [-0.07, -0.06, 0.01, 0.15], "900 K": [-0.07, -0.07, -0.04, 0.1]}, "conductivity_mass_in_electron_masses": {"300 K": [0.57, 0.59, 0.78, 1.7], "600 K": [1.2, 1.2, 1.3, 2.1], "900 K": [2.1, 2.1, 2.1, 2.7]}, "seebeck_mass_in_electron_masses": {"300 K": [0.79, 0.82, 1.1, 2.7], "600 K": [1.6, 1.6, 1.7, 2.5], "900 K": [2.2, 2.2, 2.2, 2.5]}, "highest_power_factor_over_relaxation_time_1e10_W_per_m_K2_s": {"300 K": 10, "600 K": 23, "900 K": 26}, "doping_at_that_power_factor_per_cm3": {"300 K": 1e+21, "600 K": 9e+20, "900 K": 1e+21}, "seebeck_coefficient_at_that_power_factor_microvolt_per_K": {"300 K": 78, "600 K": 135, "900 K": 154}, "with_a_coefficient_of_at_least_100_microvolt_per_K": {"highest_power_factor_over_relaxation_time_1e10_W_per_m_K2_s": {"300 K": 8.1}, "doping_at_that_power_factor_per_cm3": {"300 K": 3e+20}, "seebeck_coefficient_at_that_power_factor_microvolt_per_K": {"300 K": 100}}, "gap_of_these_bands_eV": 0.2}, "structure": {"cell": {"a": 6.084, "b": 10.543, "c": 6.838, "beta": 106.07}, "sites": [["Ni", "2a", 0, 0, 0], ["P", "4c", 0.0515, 0.667, 0.1648], ["Se", "4c", 0.2271, 0.8501, 0.245], ["Se", "4c", 0.224, 0.1511, 0.2422], ["Se", "4c", 0.2265, -0.001, 0.7591]], "relaxed_in": "r²SCAN+rVV10", "starting_structure": "a calculated one from the Alexandria database"}, "ground_state": {"method": "r²SCAN+rVV10", "program": "dft", "energy_above_hull_meV_per_atom": 45, "magnetic_order": "none"}, "notes_on_the_results": {"notes": ["The undoped crystal's own electrons and holes change the coefficient by 10 μV/K or more up to 10¹⁸ per cm³ at 300 K, up to 10²⁰ at 600 K and up to 10²¹ at 900 K, and the second set's often at heavier doping and lower temperature too. Those values, of which some even have their sign reversed, hang on the gap, and on giving electrons and holes the same relaxation time. r²SCAN usually makes a gap too narrow. HSE06 gives these bands a gap of 0.56 eV.", "The bands have a gap of 0.20 eV, against a gap of 0.29 eV without spin–orbit coupling.", "Within 0.3 eV of their top, the valence bands have maxima at Γ (one valley), at a point near k = (0.28, 1, 0.17) (2 valleys, in one spin–orbit branch, 0.13 eV lower), at a point near k = (0.36, 1, −0.37) (2 valleys, in one spin–orbit branch, 0.15 eV lower), at a point near k = (0.69, 0, −0.17) (2 valleys, in one spin–orbit branch, 0.18 eV lower) and further off at other points. Here k is in the reciprocal axes of the conventional cell. Valleys with a barrier of under 15 meV between them count as one. Where the coupling parts the spins, a valley that is named for a point may lie beside it.", "The undoped values hang on the gap, and the coefficient above all on the assumption that electrons and holes have the same relaxation time. At 900 K the two sets disagree even in its sign, so the bands alone don't settle it.", "The highest power factor is sought among the dopings of 10¹⁷ to 10²¹ per cm³ that give the coefficient the carriers' own sign, and leave the Fermi level within 0.5 eV of the gap. At 300 and 900 K it is still rising at one of those limits. At 300 K its coefficient is under 100 μV/K in size, so the carriers' own conduction of heat would leave a poor thermoelectric.", "The remaining notes are on the crystal's structure and ground state.", "In r²SCAN+rVV10, a gap as narrow as this crystal's is often half the real one, or less."]}, "run_times": {"this_property": ["r²SCAN single point, 2 runs (9 atoms): 13 s (48 k-points) and 28 s (180 k-points) on 4 vCPUs (AMD EPYC).", "r²SCAN single point with band energies (9 atoms, 108 k-points, bands at 197 k-points): 27 s on 16 vCPUs (AMD EPYC).", "r²SCAN single point with band energies, 2 runs (9 atoms, 108 k-points): 23 s (bands at 34 k-points) and 44 s (bands at 72 k-points) on 4 vCPUs (AMD EPYC).", "r²SCAN+SOC single point with band energies, 3 runs (9 atoms, 100 k-points): from 40 s (bands at 55 k-points) to 2.5 min (bands at 255 k-points) on 16 vCPUs (Intel Xeon), summing to 3.8 min.", "BoltzTraP2, band interpolation and Boltzmann transport (9 atoms, 14 bands, 394 irreducible k-points): 8 s on 4 vCPUs (Intel Xeon).", "BoltzTraP2, band interpolation and search for valleys (9 atoms, 14 bands, 394 irreducible k-points): 4 s on 4 vCPUs (Intel Xeon).", "Together these used 76 vCPU-minutes."]}}